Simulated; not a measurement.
{"formula": "Nb5Ru6Sn", "space_group": "Immm", "property": "orbital make-up of the electronic states", "method": {"name": "r²SCAN, with Löwdin's projections of the states", "program": "our DFT code", "known_error": "In our tests on 61 crystals, our DFT code and VASP agreed within 0.05 eV on a centre and 1 point on a share nine times in ten, but another choice of orbitals often changes a share by 10 to 60% of itself, and typically moves a centre by 0.1 eV, or by 0.3 for an early metal's d and 0.7 for a metal's p."}, "notes": ["Our DFT code projects the states on free atoms' orbitals, made orthogonal by Löwdin's method, and our own script averages over energy, so counts and shares are approximate.", "A shell's centre is the mean energy of the middle 80% of its filled states, over all its element's atoms, and its marks are the means around their 10% and 90% points. Its count includes its share of the bonds, so a formally empty shell has one too.", "Energies are from the Fermi level, and states are counted down to −12 eV, or −17 for Nb 4d, Sn 5s and Sn 5p. A shell may have gaps between its marks, so its centre is a mean and needn't be a level. Weight in a distant band can pull a mark far out, and the centre too.", "Densities of states are of both spins, and are converged to about 5%, except beside narrow peaks and in dips. Those at the Fermi level are averaged over about 0.1 eV, so beside a steep edge they take in its tail.", "The rest of the states lies in shells that aren't named, such as most elements' outer s, or in no orbital, as between the atoms. Most metals' empty p shells aren't projected on, so their neighbours' counts and shares take in part of that weight.", "These states are calculated without spin–orbit coupling, which would split Sn 5p."], "values": {"filled_shells": {"Nb 4d": {"electrons_per_atom": 4.0, "centre_eV": -2.93, "lower_mark_eV": -4.9, "upper_mark_eV": -0.6}, "Ru 4d": {"electrons_per_atom": 7.3, "centre_eV": -2.89, "lower_mark_eV": -4.7, "upper_mark_eV": -1.1}, "Sn 5s": {"electrons_per_atom": 1.2, "centre_eV": -9.02, "lower_mark_eV": -9.8, "upper_mark_eV": -3.1}, "Sn 5p": {"electrons_per_atom": 2.7, "centre_eV": -4.4, "lower_mark_eV": -6.0, "upper_mark_eV": -1.2}}, "states_at_the_fermi_level_per_eV_per_atom": 0.84, "mean_states_per_eV_per_atom_in_ranges_from_the_fermi_level": {"−1.5 to 0 eV": 0.75, "−0.3 to 0 eV": 0.68, "0 to 0.3 eV": 0.66, "0 to 1.5 eV": 0.91}, "shares_at_the_fermi_level_percent": {"Nb 4d": 46, "Ru 4d": 42, "Sn 5p": 3, "Sn 5s": 1, "the rest": 9}, "states_at_the_fermi_level_per_eV_per_atom_of_its_element": {"Nb 4d": 0.92, "Ru 4d": 0.7, "Sn 5s": 0.066, "Sn 5p": 0.34}}, "structure": {"cell": {"a": 4.354, "b": 6.772, "c": 12.904}, "sites": [["Nb", "2a", 0, 0, 0], ["Nb", "4i", 0, 0, 0.3255], ["Nb", "4j", 0.5, 0, 0.1478], ["Ru", "4h", 0, 0.2294, 0.5], ["Ru", "8l", 0, 0.2613, 0.1707], ["Sn", "2d", 0.5, 0, 0.5]], "relaxed_in": "r²SCAN", "starting_structure": "a calculated one from the Alexandria database"}, "ground_state": {"method": "r²SCAN", "program": "our DFT code", "energy_above_hull_meV_per_atom": 48, "magnetic_order": "none"}, "notes_on_the_results": {"notes": ["Within 1.5 eV of the Fermi level the density of states, per eV and atom and averaged over about 0.1 eV, is highest (1.37) at +1.05 eV. Within 1.5 eV of the Fermi level it is lowest (0.48) at +0.40 eV."]}, "run_times": {"this_property": ["Our DFT code, r²SCAN single point with density of states (12 atoms, 9×9×9 k-mesh, 16×16×16 k-mesh for the density of states): 76 s on 16 vCPUs (AMD EPYC)."]}}